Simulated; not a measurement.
{"formula": "ScTiO", "space_group": "P4/nmm", "property": "orbital make-up of the electronic states", "method": {"name": "r²SCAN, with Löwdin's projections of the states", "program": "our DFT code", "known_error": "In our tests on 61 crystals, our DFT code and VASP agreed within 0.05 eV on a centre and 1 point on a share nine times in ten, but another choice of orbitals often changes a share by 10 to 60% of itself, and typically moves a centre by 0.1 eV, or by 0.3 for an early metal's d and 0.7 for a metal's p."}, "notes": ["Our DFT code projects the states on free atoms' orbitals, made orthogonal by Löwdin's method, and our own script averages over energy, so counts and shares are approximate.", "A shell's centre is the mean energy of the middle 80% of its filled states, over all its element's atoms, and its marks are the means around their 10% and 90% points. Its count includes its share of the bonds, so a formally empty shell has one too.", "What a shell has below the lowest energy that is counted, as in the 2s bands of N, O and F, is left out, so its count can be short.", "Energies are from the Fermi level, and states are counted down to −12 eV. A shell may have gaps between its marks, so its centre is a mean and needn't be a level. Weight in a distant band can pull a mark far out, and the centre too.", "Densities of states are of both spins, and are converged to about 5%, except beside narrow peaks and in dips. Those at the Fermi level are averaged over about 0.1 eV, so beside a steep edge they take in its tail.", "The rest of the states lies in shells that aren't named, such as most elements' outer s, or in no orbital, as between the atoms. Most metals' empty p shells aren't projected on, so their neighbours' counts and shares take in part of that weight.", "The d shell of Sc is wide enough to take in part of the neighbours' states, so its weight in the filled states and at the Fermi level can be too high.", "The remaining notes are on the crystal's structure and ground state.", "Without a U, r²SCAN can turn an insulating oxide or halide with moments into a metal.", "r²SCAN can give a metal moments that are too large, or that the real one lacks, and can choose the wrong order."], "caution": "The crystal's structure or ground state is in some doubt; see the notes after the results.", "structure": {"origin_choice": 2, "cell": {"a": 3.191, "c": 7.862}, "sites": [["Sc", "2c", 0.25, 0.25, 0.1511], ["Ti", "2c", 0.25, 0.25, 0.5936], ["O", "2c", 0.25, 0.25, 0.872]], "relaxed_in": "r²SCAN", "starting_structure": "a calculated one from the Alexandria database"}, "values": {"filled_shells": {"Sc 3d": {"electrons_per_atom": 1.7, "centre_eV": -3.12, "lower_mark_eV": -7.3, "upper_mark_eV": -0.3}, "Ti 3d": {"electrons_per_atom": 2.9, "centre_eV": -1.1, "lower_mark_eV": -2.9, "upper_mark_eV": -0.2}, "O 2p": {"electrons_per_atom": 5.0, "centre_eV": -6.71, "lower_mark_eV": -7.7, "upper_mark_eV": -5.8}}, "states_at_the_fermi_level_per_eV_per_atom": 0.61, "mean_states_per_eV_per_atom_in_ranges_from_the_fermi_level": {"−1.5 to 0 eV": 0.72, "−0.3 to 0 eV": 0.72, "0 to 0.3 eV": 0.47, "0 to 1.5 eV": 0.63}, "shares_at_the_fermi_level_percent": {"Ti 3d": 60, "Sc 3d": 30, "O 2p": 3, "the rest": 6}, "states_at_the_fermi_level_per_eV_per_atom_of_its_element": {"Sc 3d": 0.56, "Ti 3d": 1.11, "O 2p": 0.049}}, "ground_state": {"method": "r²SCAN", "program": "our DFT code", "energy_above_hull_meV_per_atom": 29, "magnetic_order": "antiferromagnetic"}, "notes_on_the_results": {"notes": ["Within 1.5 eV of the Fermi level the density of states, per eV and atom and averaged over about 0.1 eV, is highest (0.99) at +0.90 eV. Within 1.5 eV of the Fermi level it is lowest (0.44) at +0.15 eV.", "The remaining notes are on the crystal's structure and ground state.", "In its magnetic order, a distortion strains the crystal by up to 1.0%, which is averaged out in the structure that is given."]}, "run_times": {"this_property": ["Our DFT code, r²SCAN single point with density of states (12 atoms, 320 k-points, 2,025-point k-mesh for the density of states, spin-polarised): 30 s on 16 vCPUs (AMD EPYC)."]}}